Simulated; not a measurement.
{"material": "amorphous Al₅₆B₂₂Y₂₂ oxide", "family": "silicate glasses and oxynitrides", "design": {"base": "Al", "second": "Y", "second_percent": 22, "third": "B", "third_percent": 22, "fourth": null, "fourth_percent": 0, "nitrogen": 0}, "nominal_atomic_percent": {"Al": 22.4, "B": 8.8, "O": 60.0, "Y": 8.8}, "method": "One cell of this glass, which learned potentials quenched from the melt and DFT then relaxed. One cell's values scatter about the glass's. Springs kept the hot anions from pairing. So fast a quench leaves more disorder than a real glass has, and the composition may really crystallise or unmix. VASP then calculated the cells in r²SCAN+rVV10 at one k-point, without spin. A learned potential proposes how the ions follow a strain or a field, and directions in which it slides are pinned. That can leave one cell's modulus a fifth too high. The moduli are Voigt's averages, an upper bound. Neighbours are counted within 1.32 times the cation's usual distance to its three nearest anions, and their means are over the cations. The mean bond length averages each kind of bond's median. The formation energy is from the elements' crystals and molecules, with no correction. The electrons' responses are plain r²SCAN's. The spectrum is of independent electrons on a finer mesh, with the empty bands raised by HSE06's shift. Tauc's line is fitted where α is 30,000 to 200,000 per cm, and no gap is given where it ends well below the cells' lowest transitions. The index is at 633 nm, from ε∞ in a finite field, with that spectrum's dispersion.", "check_against_measurements": {"summary": "Against measurements on dense films and bulk glasses of oxides and oxynitrides, this method's mean error, and its root-mean-square error in a change, were: density 1% low and 5% (45 cases); Young's modulus 18% low and 21% (29 cases); index 1% high and 3% (34 cases); dielectric constant κ 3% low and 37% (76 cases); Tauc gap 13% low and 23% (31 cases, and 1 with no value). Over amorphous materials of all sorts, they were 1% high and 2% for 50 bond lengths, and 1% high and 13% for 53 coordination numbers. No formation energy or thermal conductivity was compared.", "properties": {"density": {"bar": "met", "least_change_taken_as_resolved": "12%"}, "Young's modulus": {"bar": "missed, with an error in a change of 21% (23% among films), against a bar of 11% and 64% for predicting no change", "least_change_taken_as_resolved": "26%"}, "refractive index": {"bar": "missed, with an error in a change of 4.1% among films, against a bar of 3.5% and 19% for predicting no change", "least_change_taken_as_resolved": "7%"}, "dielectric constant κ": {"bar": "missed, with an error in a change of 37% (45% among films), against a bar of 15% and 90% for predicting no change", "least_change_taken_as_resolved": "57%"}, "Tauc gap": {"bar": "missed, with an error in a change of 23%, against a bar of 9% and 39% for predicting no change", "least_change_taken_as_resolved": "26%"}, "mean bond length": {"bar": "missed, with an error in a change of 2.7% among films, against a bar of 2% and 22% for predicting no change", "least_change_taken_as_resolved": "4%"}, "mean coordination number": {"bar": "missed, with an error in a change of 13% (15% among films), against a bar of 10% and 69% for predicting no change", "least_change_taken_as_resolved": "17%"}}}, "atoms_in_the_cell": {"Al": 22, "B": 9, "O": 60, "Y": 9}, "density_g_per_cm3": 3.411, "youngs_modulus_gpa": 94.834, "mean_coordination": 4.475, "mean_bond_length_angstrom": 1.893, "formation_energy_ev_per_atom": -3.226, "static_dielectric_constant": 9.469, "refractive_index": 1.706, "tauc_gap_ev": 6.18, "bulk_modulus_gpa": 82.657, "shear_modulus_gpa": 36.23, "electronic_dielectric_constant": 2.862, "hse06_gap_between_levels_at_gamma_ev": 5.484, "failures": [], "structure_from_the_learned_potential": {"cubic_cell_side_angstrom": 10.623, "positions_angstrom": {"Al": [[9.055, 5.149, 2.944], [3.742, 7.68, 5.566], [0.288, 3.379, 7.894], [5.631, 9.933, 4.997], [6.431, 3.803, 1.363], [1.092, 8.318, 6.938], [9.313, 0.659, 6.611], [1.143, 4.043, 2.35], [4.836, 6.204, 8.388], [0.587, 10.134, 0.652], [9.327, 7.366, 7.826], [7.576, 5.362, 5.751], [2.409, 1.171, 2.513], [5.298, 1.262, 1.752], [9.914, 0.03, 3.305], [2.614, 6.367, 2.735], [5.52, 6.082, 3.578], [1.078, 0.212, 8.413], [9.117, 1.878, 0.96], [7.698, 2.458, 3.454], [10.465, 7.728, 2.243], [6.473, 7.999, 7.371]], "B": [[6.417, 8.635, 2.735], [7.344, 9.44, 8.881], [2.873, 2.136, 8.533], [6.854, 9.707, 0.552], [8.741, 3.125, 6.181], [5.023, 3.418, 7.279], [6.401, 1.337, 6.808], [3.731, 7.154, 0.055], [10.505, 3.542, 10.211]], "O": [[7.759, 9.394, 10.206], [0.556, 4.769, 6.952], [1.823, 9.906, 7.075], [3.721, 6.818, 1.368], [8.081, 2.824, 5.058], [7.607, 2.577, 0.424], [9.535, 10.513, 5.037], [9.851, 2.426, 6.601], [5.054, 2.747, 0.83], [6.666, 4.971, 0.056], [6.117, 9.811, 3.313], [6.637, 7.437, 3.351], [1.12, 7.188, 3.306], [0.92, 4.222, 9.66], [3.823, 8.379, 10.187], [7.782, 6.78, 6.757], [10.185, 7.723, 6.191], [8.174, 8.766, 8.028], [3.619, 1.008, 8.262], [0.921, 0.161, 2.437], [10.083, 0.056, 7.986], [2.409, 4.757, 3.675], [8.225, 4.158, 6.926], [5.166, 4.768, 2.434], [9.442, 8.966, 2.962], [0.489, 8.362, 0.753], [7.636, 0.912, 7.009], [3.739, 0.454, 1.614], [8.79, 5.937, 4.517], [10.468, 4.281, 3.464], [6.011, 2.044, 3.168], [4.804, 7.239, 6.929], [2.154, 7.25, 6.075], [7.767, 4.025, 2.593], [6.117, 0.182, 0.601], [6.702, 8.608, 1.384], [6.067, 9.673, 8.505], [6.045, 5.095, 4.939], [2.985, 1.605, 4.126], [9.635, 3.08, 9.221], [3.324, 3.156, 9.205], [1.759, 10.564, 10.02], [10.309, 3.289, 0.916], [2.225, 2.775, 1.8], [3.984, 9.416, 5.255], [6.256, 7.045, 8.961], [3.978, 6.85, 4.001], [6.689, 8.898, 5.823], [5.989, 2.418, 7.611], [3.61, 6.094, 9.707], [4.086, 3.166, 6.344], [5.529, 0.858, 5.851], [9.802, 0.435, 0.391], [0.436, 7.81, 8.471], [5.347, 4.568, 7.954], [1.642, 5.417, 1.335], [1.543, 2.008, 7.991], [9.344, 6.405, 1.707], [8.893, 1.393, 2.713], [9.163, 6.284, 9.275]], "Y": [[4.079, 10.402, 10.025], [0.66, 5.746, 5.141], [4.218, 3.486, 4.162], [3.216, 0.705, 6.088], [8.53, 8.263, 4.907], [7.619, 6.873, 0.025], [3.431, 4.18, 0.419], [7.407, 3.63, 9.086], [0.62, 6.45, 10.098]]}}, "structure_relaxed_by_dft": {"cubic_cell_side_angstrom": 10.606, "positions_angstrom": {"Al": [[9.031, 5.13, 2.948], [3.743, 7.668, 5.555], [0.295, 3.369, 7.884], [5.629, 9.929, 4.982], [6.408, 3.792, 1.35], [1.091, 8.291, 6.921], [9.297, 0.66, 6.613], [1.144, 4.033, 2.352], [4.828, 6.21, 8.385], [0.58, 10.118, 0.642], [9.311, 7.331, 7.809], [7.55, 5.352, 5.747], [2.402, 1.152, 2.507], [5.292, 1.239, 1.76], [9.891, 0.029, 3.302], [2.611, 6.372, 2.729], [5.508, 6.062, 3.564], [1.075, 0.207, 8.403], [9.096, 1.873, 0.956], [7.678, 2.451, 3.451], [10.435, 7.718, 2.237], [6.467, 8.006, 7.373]], "B": [[6.413, 8.607, 2.722], [7.375, 9.445, 8.868], [2.877, 2.133, 8.501], [6.864, 9.684, 0.55], [8.735, 3.12, 6.172], [4.989, 3.427, 7.277], [6.383, 1.346, 6.811], [3.719, 7.174, 0.057], [10.498, 3.533, 10.207]], "O": [[7.783, 9.382, 10.198], [0.539, 4.768, 6.947], [1.803, 9.888, 7.051], [3.693, 6.896, 1.382], [8.083, 2.827, 5.042], [7.59, 2.573, 0.421], [9.53, 10.505, 5.037], [9.847, 2.421, 6.594], [5.035, 2.719, 0.83], [6.638, 4.957, 0.039], [6.145, 9.791, 3.307], [6.63, 7.409, 3.346], [1.108, 7.184, 3.299], [0.942, 4.202, 9.654], [3.805, 8.381, 10.116], [7.758, 6.771, 6.751], [10.171, 7.689, 6.178], [8.184, 8.751, 8.01], [3.614, 0.994, 8.234], [0.908, 0.151, 2.428], [10.058, 0.065, 7.996], [2.4, 4.752, 3.667], [8.203, 4.15, 6.92], [5.143, 4.765, 2.406], [9.407, 8.956, 2.953], [0.476, 8.348, 0.745], [7.631, 0.95, 7.018], [3.736, 0.426, 1.624], [8.762, 5.92, 4.517], [10.447, 4.265, 3.461], [5.993, 2.028, 3.174], [4.797, 7.251, 6.929], [2.161, 7.225, 6.071], [7.739, 4.014, 2.584], [6.13, 0.181, 0.608], [6.665, 8.57, 1.361], [6.086, 9.677, 8.501], [6.025, 5.072, 4.928], [2.963, 1.603, 4.117], [9.627, 3.076, 9.211], [3.345, 3.164, 9.148], [1.762, 10.553, 10.006], [10.292, 3.282, 0.93], [2.217, 2.757, 1.793], [3.986, 9.398, 5.231], [6.251, 7.051, 8.959], [3.973, 6.83, 3.999], [6.683, 8.901, 5.825], [5.95, 2.42, 7.62], [3.613, 6.084, 9.714], [4.05, 3.17, 6.339], [5.526, 0.864, 5.841], [9.789, 0.442, 0.377], [0.44, 7.798, 8.458], [5.335, 4.587, 7.923], [1.654, 5.408, 1.332], [1.539, 1.999, 7.98], [9.319, 6.388, 1.715], [8.87, 1.386, 2.706], [9.156, 6.251, 9.263]], "Y": [[4.093, 10.402, 10.0], [0.68, 5.725, 5.127], [4.203, 3.481, 4.155], [3.195, 0.693, 6.064], [8.512, 8.249, 4.904], [7.617, 6.841, 0.038], [3.419, 4.152, 0.402], [7.397, 3.613, 9.067], [0.642, 6.441, 10.075]]}}, "run_times": ["melt and quench on the learned potential PET-MAD-S 1.6, 6 runs (100 atoms): 3,457 to 5,034 s each on 4 vCPUs (Intel Xeon).", "r²SCAN+rVV10 relaxation in VASP, 6 runs (100 atoms): 209 to 569 s each on 16 vCPUs (AMD EPYC, Intel Xeon).", "r²SCAN response to a field in VASP, 4 runs (100 atoms): 578 to 1,322 s each on 16 vCPUs (AMD EPYC, Intel Xeon).", "r²SCAN+rVV10 force constants in VASP, 4 runs (100 atoms): 313 to 445 s each on 16 vCPUs (AMD EPYC, Intel Xeon).", "r²SCAN+rVV10 elastic constants in VASP, 5 runs (100 atoms): 629 to 952 s each on 16 vCPUs (AMD EPYC, Intel Xeon).", "HSE06 levels in VASP, 4 runs (100 atoms): 170 to 250 s each on 16 vCPUs (AMD EPYC).", "r²SCAN optical spectrum in VASP, 4 runs (100 atoms): 518 to 638 s each on 16 vCPUs (AMD EPYC).", "r²SCAN+rVV10 elastic constants in VASP, with no result: 555 s on 16 vCPUs (AMD EPYC)."]}